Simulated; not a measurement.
{"formula": "Ba3La4O9", "space_group": "R3", "property": "Seebeck coefficient against doping and temperature", "of": {"carriers": "electrons"}, "method": {"name": "Boltzmann equation at a constant relaxation time, on r²SCAN's bands with spin–orbit coupling", "program": "The DFT code and BoltzTraP2 26.3.1", "known_error": "In our only tests with gaps over 1 eV in r²SCAN, on three oxides and TiCoSb, whose gaps reach 2.2 eV, it fell short of all 14 measured coefficients, typically by a third. Our checks add no k-points between the lines that a note describes, so a value can occasionally be off by several times what they show, above all where many bands cross near an edge, as in a supercell."}, "notes": ["Each mass is that of one parabolic band with as many electrons and the same conductivity or Seebeck coefficient. The Seebeck mass is null where no such band was found.", "The values without an axis are for grains of all orientations side by side.", "While one sign of carrier conducts, the coefficient depends on how the relaxation time changes with energy, and not on its length. The second set of values has scattering in proportion to the density of states, which in doped crystals missed measurements by more, nearly always falling short, and sometimes had the wrong sign.", "The highest power factor is sought among the dopings of 10¹⁷ to 10²¹ per cm³ that give the coefficient the carriers' own sign, and leave the Fermi level within 0.5 eV of the gap.", "Doping only moves the Fermi level in the static crystal's bands, which is crude at 10²¹ per cm³. Phonon drag and polarons are left out, and whether the crystal can be so doped or so heated isn't calculated.", "The remaining notes are on the crystal's structure and ground state.", "The gap in r²SCAN is typically 20 to 30% too narrow, by our tests."], "structure": {"cell": {"a": 6.364, "c": 27.08}, "sites": [["Ba", "3a", 0, 0, 0], ["Ba", "3a", 0, 0, 0.1722], ["Ba", "3a", 0, 0, 0.5729], ["La", "3a", 0, 0, 0.305], ["La", "3a", 0, 0, 0.4324], ["La", "3a", 0, 0, 0.7401], ["La", "3a", 0, 0, 0.8691], ["O", "9b", 0.0183, 0.6154, 0.0333], ["O", "9b", 0.0732, 0.3376, 0.92], ["O", "9b", 0.0776, 0.7357, 0.4791]], "relaxed_in": "r²SCAN", "starting_structure": "a calculated one from the Alexandria database"}, "values": {"net_doping_per_cm3": [1e+18, 1e+19, 1e+20, 1e+21], "seebeck_coefficient_microvolt_per_K": {"300 K": [-441, -248, -90, -1], "600 K": [-532, -336, -153, -12], "900 K": [-586, -389, -198, -30]}, "seebeck_coefficient_with_scattering_by_density_of_states_microvolt_per_K": {"300 K": [-389, -198, -48, 53], "600 K": [-474, -277, -95, 54], "900 K": [-528, -330, -139, 33]}, "seebeck_coefficient_by_axis_microvolt_per_K": {"a": {"300 K": [-442, -249, -91, -13], "600 K": [-536, -339, -158, -23], "900 K": [-592, -394, -204, -40]}, "c": {"300 K": [-440, -246, -87, 32], "600 K": [-526, -330, -145, 19], "900 K": [-575, -378, -185, -4]}}, "conductivity_over_relaxation_time_1e18_per_ohm_m_s": {"300 K": [0.039, 0.38, 3.4, 13], "600 K": [0.033, 0.32, 2.9, 11], "900 K": [0.024, 0.24, 2.1, 9.0]}, "conductivity_over_relaxation_time_by_axis_1e18_per_ohm_m_s": {"a": {"300 K": [0.037, 0.37, 3.3, 15], "600 K": [0.032, 0.31, 2.8, 12], "900 K": [0.024, 0.23, 2.1, 9.8]}, "c": {"300 K": [0.043, 0.42, 3.6, 9.8], "600 K": [0.035, 0.34, 3.0, 8.9], "900 K": [0.024, 0.24, 2.1, 7.4]}}, "fermi_level_above_the_conduction_band_bottom_eV": {"300 K": [-0.07, 0.0, 0.1, 0.34], "600 K": [-0.2, -0.07, 0.07, 0.31], "900 K": [-0.36, -0.18, 0.02, 0.27]}, "conductivity_mass_in_electron_masses": {"300 K": [0.72, 0.73, 0.83, 2.2], "600 K": [0.86, 0.88, 0.98, 2.5], "900 K": [1.2, 1.2, 1.3, 3.1]}, "seebeck_mass_in_electron_masses": {"300 K": [0.67, 0.67, 0.68, null], "600 K": [0.68, 0.68, 0.68, 0.2], "900 K": [0.68, 0.68, 0.68, 0.34]}, "highest_power_factor_over_relaxation_time_1e10_W_per_m_K2_s": {"300 K": 3.1, "600 K": 6.7, "900 K": 8.3}, "doping_at_that_power_factor_per_cm3": {"300 K": 4e+19, "600 K": 9e+19, "900 K": 1e+20}, "seebeck_coefficient_at_that_power_factor_microvolt_per_K": {"300 K": -142, "600 K": -164, "900 K": -183}, "gap_of_these_bands_eV": 3.28}, "ground_state": {"method": "r²SCAN", "program": "dft", "energy_above_hull_meV_per_atom": 55, "magnetic_order": "none"}, "notes_on_the_results": {"notes": ["The bands have a gap of 3.28 eV, against a gap of 3.33 eV without spin–orbit coupling. r²SCAN puts empty f bands too low and filled ones too high, so these results would be unreliable if the narrow f bands of La lay near a band edge, which this calculation doesn't tell.", "Within 0.3 eV of their bottom, the conduction bands have minima at Γ (one valley).", "The sums count the calculated bands' states within 1.2 eV of the band edges, with BoltzTraP2's limit on the Fermi function's argument (fd._FD_XMAX) set to 60. For the second set, our script finds the mean squared velocity at each energy in bins of 0.005 meV, on up to eight randomly shifted k-meshes.", "BoltzTraP2 interpolated the bands from 217 k-points that symmetry leaves distinct, and misses further points near the edges by about 1 meV. The crystal's lattice planes lie up to 9.0 Å apart, so each k-point near a band edge was put on a line of 16 across the zone, at right angles to those planes. As a check, the sums were repeated with lines of half as many, and with a Fourier series that is smoother from one line to the next, each time with other random shifts. That changes the given tables of Seebeck coefficients and conductivities by 1% or less, with a coefficient's size taken as at least 86 μV/K and at most 500."]}, "run_times": {"this_property": ["r²SCAN+SOC single point with band energies, 2 runs (16 atoms, 32 k-points): 33 s (bands at 35 k-points) and 54 s (bands at 45 k-points) on 16 vCPUs.", "r²SCAN+SOC single point with band energies (16 atoms, 32 k-points, bands at 167 k-points): 2.8 min on 16 vCPUs (Intel Xeon).", "BoltzTraP2, band interpolation and Boltzmann transport, 3 runs (16 atoms, 38 bands): from 40 s to 46 s (both of those: 217 irreducible k-points) on 4 vCPUs (Intel Xeon), summing to 2.1 min.", "BoltzTraP2, band interpolation and search for valleys (16 atoms, 38 bands, 56 irreducible k-points): 2 s on 4 vCPUs (Intel Xeon).", "Together these used 77 vCPU-minutes."]}}